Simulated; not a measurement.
{"material": "amorphous SiO₂/largely crystalline HfO₂ with an oxide layer of 75% Th and 25% Mg", "family": "dipole layers between amorphous silica and largely crystalline hafnia", "design": {"dopant": "Th", "codopant": "Mg", "share": 25}, "added_cations_1e14_per_cm2": {"Mg": 1.81, "Th": 5.44}, "method": "Learned potentials made this structure. NEP89 quenched the two films, and PET-MAD relaxed them, and then, with every mass set to 25 u, melted the middle of the stack at 5000 K, held it at 3200 K for 4.5 ps, cooled it to 1400 K in 9 ps and then to 100 K, and relaxed it. r²SCAN at 500 eV (PAW, Γ point, dipole correction) then relaxed it for up to 12 steps, towards 0.12 eV/Å. Atoms tagged 0 stayed where the potentials put them, and those tagged 2 moved as one body. The undoped stacks' and crystalline oxides' values were calculated beforehand in the DFT code, with the same PAW files. A threshold shift is the vacuum step of a blank, which is the same stack with a layer of HfO₂, less this stack's.", "check_against_measurements": "This method missed its check: for six elements, differences between mean shifts were 0.32 V off, where 0.25 was allowed and predicting no change gives 0.44. That supports a large change's direction, and not its size. The other quantities are unchecked. No measured shift was compared for Th.", "limits": "There is no silicon channel, gate metal or fixed charge, and the layer was put at the interface by hand. The potentials have no explicit long-range electrostatics. PET-MAD's energies favour large dipoles more than r²SCAN's do, so it probably exaggerates differences between layers. The slab's free faces can set its gap. The melt's height is fixed by an assumed volume for each oxide, which the added thickness mostly repeats.", "note": "This is one small glass. Its step scatters from glass to glass by 0.6 to 1.2 V, depending on the layer, so only the mean of many is a prediction. A state's shares are as the DFT code divides it among the atoms, and another division would give other shares.", "zero_of_the_shifts": "The blank only adds HfO₂ to HfO₂, which should shift nothing, yet its vacuum step lies 0.26 ± 0.05 V from that of the stack with no layer, for an unknown cause. So the zero of these shifts is unsure by about that much, and those from the blank were mostly more negative than the measured ones.", "threshold_shift_of_all_cells_V": {"mean": -0.426, "standard_error": 0.066, "cells": 126, "mean_from_the_stack_with_no_layer": -0.151}, "r2SCAN": {"vacuum_step_hafnia_less_silica_eV": -0.979, "slab_gap_eV": 4.196, "highest_filled_state_shares": {"Si": 0.0, "O": 0.95, "Hf": 0.04, "Th": 0.0, "Mg": 0.0}, "lowest_empty_state_shares": {"Si": 0.01, "O": 0.38, "Hf": 0.05, "Th": 0.53, "Mg": 0.02}, "threshold_shift_V": 0.358, "largest_force_left_eV_per_angstrom": 0.048, "dopants": {"Mg": {"effective_coordination_number": 4.58, "oxygen_bond_angstrom": 2.04, "share_of_its_oxygens_on_Si": 0.78, "share_of_its_oxygens_on_Hf": 0.0}, "Th": {"effective_coordination_number": 6.44, "oxygen_bond_angstrom": 2.362, "share_of_its_oxygens_on_Si": 0.3, "share_of_its_oxygens_on_Hf": 0.7}}, "Si_O_Si_bridges": 42, "oxygens_on_one_Si": 12, "O_O_bonds": 0}, "structure_from_the_learned_potentials": {"cell_angstrom": [10.5, 10.5, 29.0], "elements": "Si O O Si Si O O O O Si O O O Si O Si O Si O O O O Si O Si Si Si Si O O Si O O O Si Si Si Si O O O O Si O O O Si O O O O O O O O Si O O O O O O O O O Si O Si O Si O Si O O O Hf O O Hf O Hf Hf Hf O O Hf Hf O Hf O O O Hf O Hf O O O O O Hf Hf O O Hf O Hf O O O O O O Hf Hf O O Hf O O O O O Hf O Hf O O O Hf O Hf O O O Hf Hf O O Hf O O O O O O Th O Th O Th Th O O O O O O O Th Mg Th O Mg O O", "tags": "0111101011101010110111000111001100110100100001010011111111011110001000012122112121212112222112111121222122111121111221221211222222122112121121211111111111111111111111", "positions_angstrom": [[6.169, 8.598, 8.436], [8.99, 1.797, 12.072], [9.639, 3.065, 9.882], [9.596, 0.401, 11.415], [6.559, 3.962, 14.625], [3.147, 6.063, 6.677], [1.007, 6.611, 11.317], [7.966, 6.501, 5.934], [5.244, 8.097, 9.667], [8.13, 8.302, 12.126], [0.24, 6.458, 13.993], [3.481, 0.656, 8.097], [8.99, 9.666, 12.227], [1.668, 5.991, 7.367], [8.07, 7.499, 13.521], [1.436, 3.488, 6.068], [3.109, 10.251, 12.547], [2.57, 2.398, 13.394], [7.749, 8.847, 8.627], [3.915, 8.882, 18.438], [4.932, 1.323, 10.111], [2.986, 2.076, 11.852], [9.06, 3.06, 6.414], [9.16, 4.525, 7.058], [2.323, 1.757, 8.284], [8.82, 3.312, 11.289], [6.035, 4.58, 11.533], [1.265, 7.581, 10.019], [2.502, 4.258, 5.055], [5.231, 5.897, 5.277], [8.949, 7.928, 9.305], [7.329, 3.815, 10.882], [0.892, 1.212, 8.806], [1.892, 6.64, 8.847], [5.533, 7.735, 11.209], [1.352, 6.9, 12.907], [6.396, 6.218, 6.421], [1.793, 9.621, 11.908], [6.425, 4.864, 7.358], [9.197, 1.808, 7.447], [0.697, 0.275, 11.597], [5.918, 7.503, 7.276], [6.14, 3.351, 6.781], [2.119, 2.193, 6.732], [5.834, 2.175, 7.851], [2.912, 2.836, 9.351], [3.899, 4.96, 5.704], [4.445, 8.116, 12.315], [10.445, 3.09, 5.473], [4.702, 3.563, 6.032], [2.212, 8.782, 10.569], [7.635, 5.048, 15.168], [9.264, 4.193, 12.567], [7.179, 2.448, 14.597], [5.952, 6.167, 11.224], [3.906, 2.515, 10.61], [4.735, 3.859, 10.932], [9.174, 0.54, 9.85], [7.493, 2.953, 5.899], [5.464, 10.368, 13.793], [8.613, 7.411, 10.824], [10.476, 8.467, 9.505], [2.764, 6.396, 13.436], [9.209, 6.753, 8.265], [0.376, 6.528, 6.446], [5.028, 0.92, 8.515], [6.688, 8.78, 11.638], [9.854, 1.72, 8.929], [5.696, 10.062, 8.015], [9.309, 6.097, 6.816], [1.32, 4.409, 7.428], [4.25, 9.393, 13.325], [7.445, 10.136, 22.127], [2.162, 9.408, 16.641], [2.192, 2.4, 23.893], [5.696, 3.772, 22.418], [9.804, 3.225, 15.758], [5.636, 9.422, 16.508], [3.947, 6.355, 23.521], [0.373, 8.761, 18.4], [2.195, 3.77, 22.42], [3.875, 8.088, 16.444], [9.194, 9.022, 22.42], [5.705, 1.028, 20.051], [5.698, 5.21, 23.944], [7.527, 2.181, 19.779], [0.306, 7.312, 19.821], [7.444, 7.61, 21.936], [0.447, 6.357, 23.521], [0.442, 7.609, 21.936], [9.195, 7.651, 23.894], [4.328, 0.957, 17.829], [2.073, 9.959, 18.606], [5.697, 10.46, 23.943], [3.978, 7.433, 19.896], [5.748, 3.545, 20.307], [9.215, 3.429, 20.253], [9.247, 0.964, 19.862], [2.192, 7.65, 23.896], [3.614, 8.848, 14.679], [2.194, 9.021, 22.422], [7.447, 6.356, 23.52], [3.94, 7.609, 21.937], [9.156, 6.69, 16.141], [0.445, 1.107, 23.518], [0.445, 10.134, 22.13], [0.418, 2.218, 19.802], [5.713, 8.783, 20.251], [2.192, 3.525, 20.254], [2.468, 6.623, 16.166], [0.441, 2.358, 21.934], [7.295, 3.542, 18.233], [9.103, 6.19, 19.709], [3.533, 5.238, 14.886], [7.472, 7.355, 19.812], [9.195, 10.46, 23.944], [3.939, 2.358, 21.934], [5.727, 4.846, 18.689], [0.447, 4.886, 22.131], [2.196, 10.459, 23.944], [2.183, 6.385, 19.977], [5.692, 2.402, 23.889], [3.286, 1.583, 14.68], [5.76, 10.086, 18.596], [2.198, 5.208, 23.945], [3.946, 1.108, 23.519], [9.192, 2.402, 23.89], [3.946, 4.885, 22.13], [5.693, 7.651, 23.892], [9.196, 3.772, 22.418], [9.247, 9.445, 16.354], [7.446, 1.108, 23.517], [3.944, 10.134, 22.13], [7.452, 8.698, 18.265], [4.156, 3.604, 18.322], [5.695, 9.022, 22.419], [4.024, 2.192, 19.762], [7.441, 2.361, 21.933], [4.239, 6.318, 18.15], [9.12, 10.015, 18.37], [9.196, 5.21, 23.944], [0.485, 0.794, 18.004], [7.446, 4.887, 22.128], [2.168, 8.829, 20.3], [5.743, 6.228, 20.17], [0.426, 6.271, 17.925], [5.306, 1.208, 15.545], [5.174, 3.821, 15.477], [2.273, 4.954, 18.217], [0.474, 3.408, 18.135], [9.082, 4.799, 17.481], [7.187, 7.644, 15.932], [7.408, 0.766, 18.133], [5.123, 6.695, 15.513], [0.985, 2.183, 13.821], [6.117, 4.478, 13.138], [2.361, 3.986, 16.101], [7.098, 6.19, 17.871], [9.134, 8.745, 20.233], [1.138, 2.141, 16.153], [9.339, 2.668, 13.918], [0.461, 7.977, 15.957], [2.296, 1.077, 19.79], [8.969, 5.743, 13.776], [3.078, 3.898, 13.532], [1.189, 8.564, 13.013]]}, "structure_after_r2SCAN": {"cell_angstrom": [10.5, 10.5, 29.0], "elements": "Si O O Si Si O O O O Si O O O Si O Si O Si O O O O Si O Si Si Si Si O O Si O O O Si Si Si Si O O O O Si O O O Si O O O O O O O O Si O O O O O O O O O Si O Si O Si O Si O O O Hf O O Hf O Hf Hf Hf O O Hf Hf O Hf O O O Hf O Hf O O O O O Hf Hf O O Hf O Hf O O O O O O Hf Hf O O Hf O O O O O Hf O Hf O O O Hf O Hf O O O Hf Hf O O Hf O O O O O O Th O Th O Th Th O O O O O O O Th Mg Th O Mg O O", "tags": "0111101011101010110111000111001100110100100001010011111111011110001000012122112121212112222112111121222122111121111221221211222222122112121121211111111111111111111111", "positions_angstrom": [[6.169, 8.598, 8.436], [8.973, 1.831, 12.05], [9.687, 3.072, 9.871], [9.591, 0.444, 11.392], [6.588, 3.963, 14.503], [3.147, 6.063, 6.677], [1.223, 6.704, 11.315], [7.966, 6.501, 5.934], [5.324, 8.079, 9.694], [8.27, 8.283, 12.144], [0.519, 6.506, 13.928], [3.481, 0.656, 8.097], [9.07, 9.687, 12.229], [1.668, 5.991, 7.367], [8.313, 7.492, 13.538], [1.436, 3.488, 6.068], [3.15, 10.493, 12.264], [2.552, 2.612, 13.283], [7.749, 8.847, 8.627], [4.205, 8.543, 18.143], [4.919, 1.364, 10.096], [3.01, 2.335, 11.762], [9.06, 3.06, 6.414], [9.16, 4.525, 7.058], [2.323, 1.757, 8.284], [8.886, 3.357, 11.28], [6.065, 4.597, 11.462], [1.32, 7.647, 9.979], [2.502, 4.258, 5.055], [5.231, 5.897, 5.277], [8.97, 7.942, 9.291], [7.418, 3.912, 10.862], [0.892, 1.212, 8.806], [1.892, 6.64, 8.847], [5.615, 7.768, 11.24], [1.614, 7.05, 12.877], [6.396, 6.218, 6.421], [1.838, 9.752, 11.756], [6.425, 4.864, 7.358], [9.197, 1.808, 7.447], [0.696, 0.372, 11.515], [5.918, 7.503, 7.276], [6.14, 3.351, 6.781], [2.119, 2.193, 6.732], [5.834, 2.175, 7.851], [2.932, 2.897, 9.252], [3.899, 4.96, 5.704], [4.467, 8.352, 12.186], [10.445, 3.09, 5.473], [4.702, 3.563, 6.032], [2.239, 8.914, 10.414], [7.674, 5.057, 14.899], [9.38, 4.213, 12.552], [7.231, 2.449, 14.522], [5.993, 6.208, 11.353], [3.942, 2.632, 10.502], [4.819, 3.97, 10.675], [9.14, 0.552, 9.832], [7.493, 2.953, 5.899], [5.61, 10.846, 13.173], [8.686, 7.409, 10.815], [10.492, 8.485, 9.475], [3.046, 6.689, 13.496], [9.209, 6.753, 8.265], [0.376, 6.528, 6.446], [5.028, 0.92, 8.515], [6.797, 8.74, 11.733], [9.854, 1.72, 8.929], [5.696, 10.062, 8.015], [9.309, 6.097, 6.816], [1.32, 4.409, 7.428], [4.405, 9.776, 12.964], [7.704, 9.981, 22.016], [2.316, 9.378, 16.429], [2.451, 2.245, 23.781], [5.955, 3.616, 22.306], [9.888, 3.03, 15.773], [5.915, 9.508, 16.331], [4.206, 6.2, 23.409], [0.681, 8.586, 18.328], [2.454, 3.615, 22.308], [4.095, 8.289, 16.072], [9.454, 8.867, 22.308], [5.932, 0.846, 19.914], [5.957, 5.055, 23.832], [7.747, 1.966, 19.684], [0.58, 7.137, 19.729], [7.703, 7.455, 21.824], [0.706, 6.202, 23.409], [0.702, 7.454, 21.824], [9.454, 7.496, 23.782], [4.203, 0.586, 17.988], [2.429, 9.86, 18.483], [5.956, 10.305, 23.831], [4.238, 7.23, 19.765], [5.989, 3.342, 20.224], [9.446, 3.277, 20.084], [9.479, 0.77, 19.832], [2.451, 7.495, 23.784], [4.053, 9.522, 14.52], [2.454, 8.866, 22.31], [7.706, 6.201, 23.408], [4.199, 7.454, 21.825], [9.405, 6.337, 16.014], [0.704, 0.952, 23.406], [0.704, 9.979, 22.018], [0.637, 1.992, 19.706], [5.912, 8.62, 20.131], [2.462, 3.346, 20.146], [2.784, 6.655, 16.17], [0.7, 2.203, 21.822], [7.514, 3.282, 18.118], [9.358, 6.032, 19.652], [3.662, 5.273, 14.852], [7.689, 7.148, 19.733], [9.454, 10.305, 23.832], [4.198, 2.203, 21.822], [5.959, 4.592, 18.623], [0.706, 4.731, 22.019], [2.455, 10.304, 23.832], [2.425, 6.219, 19.911], [5.952, 2.246, 23.777], [3.364, 1.778, 14.494], [5.964, 9.904, 18.483], [2.457, 5.053, 23.833], [4.205, 0.952, 23.407], [9.452, 2.246, 23.778], [4.205, 4.73, 22.018], [5.952, 7.496, 23.78], [9.455, 3.617, 22.306], [9.38, 9.088, 16.354], [7.705, 0.953, 23.405], [4.204, 9.979, 22.018], [7.61, 8.486, 18.189], [4.416, 3.273, 18.2], [5.954, 8.867, 22.307], [4.189, 1.957, 19.7], [7.7, 2.206, 21.821], [4.474, 5.928, 18.18], [9.365, 9.808, 18.35], [9.456, 5.055, 23.832], [0.69, 0.603, 17.922], [7.705, 4.732, 22.016], [2.561, 8.691, 20.155], [6.019, 6.03, 20.112], [0.683, 6.045, 17.882], [5.404, 1.121, 15.199], [5.248, 3.895, 15.426], [2.558, 4.732, 18.188], [0.761, 3.195, 18.044], [9.33, 4.571, 17.581], [7.469, 7.471, 15.934], [7.671, 0.534, 18.094], [5.308, 6.831, 15.353], [1.006, 2.243, 13.726], [5.95, 4.268, 13.03], [2.459, 3.961, 16.028], [7.364, 5.941, 17.821], [9.377, 8.576, 20.117], [1.294, 2.026, 16.039], [9.368, 2.685, 13.908], [0.686, 7.713, 16.048], [2.413, 0.867, 19.836], [9.247, 5.738, 13.818], [2.895, 4.161, 13.435], [1.385, 8.704, 12.924]]}, "run_times": ["melt and quench of 2 cells with the learned potential PET-MAD, 64 runs (166 atoms): 3,061 to 6,061 s each on 4 vCPUs (AMD EPYC, Intel Xeon).", "r²SCAN relaxation, 127 runs (166 atoms): 162 to 914 s each on 16 vCPUs (AMD EPYC, Intel Xeon).", "HSE06 single point, 4 runs (166 atoms): 492 to 948 s each on 16 vCPUs (AMD EPYC, Intel Xeon)."]}